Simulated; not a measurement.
{"formula": "Cs4KTl3Br8", "space_group": "R-3m", "property": "spin–orbit splittings at the band edges", "method": {"name": "r²SCAN with spin–orbit coupling", "program": "dft", "known_error": "In our tests on 11 semiconductors with no atom heavier than tellurium, r²SCAN's split-off energies were typically 5% under the measured ones (in Carrier and Wei, arXiv:cond-mat/0403409), while its gaps are usually too narrow, and its spin splittings have had only one test against measurement (Sakano et al., arXiv:1205.3005)."}, "notes": ["The bands, and so the gap, were made self-consistent with spin–orbit coupling, with no atom moved.", "The crystal has an inversion, which with time reversal keeps every level twofold, so no band's spins are split.", "Coordinates of k are in the reciprocal axes of the conventional cell.", "The remaining notes are on the crystal's structure and ground state.", "Without spin–orbit coupling, the gap in r²SCAN+rVV10 of a halide of Tl or Pb is typically about 10% too narrow.", "With spin–orbit coupling a gap in r²SCAN+rVV10 is usually too narrow, so it needn't be nearer the real one than the gap without."], "caution": "Some of these results are doubtful; see the notes after them.", "values": {"r²SCAN_gap_without_the_coupling_eV": 3.77, "r²SCAN_gap_with_the_coupling_eV": 3.54, "valence_top_at": "zone-boundary point k = (0.5, 0, 0.5)", "conduction_bottom_at": "zone-boundary point k = (0, 0, 1.5)", "valence_spin_splitting_meV": 0, "valence_spin_splitting_coefficient_α_eV_Å": 0, "conduction_spin_splitting_meV": 0, "conduction_spin_splitting_coefficient_α_eV_Å": 0}, "structure": {"cell": {"a": 9.743, "c": 23.927}, "sites": [["Cs", "3a", 0, 0, 0], ["Cs", "9e", 0.5, 0, 0], ["K", "3b", 0, 0, 0.5], ["Tl", "9d", 0.5, 0, 0.5], ["Br", "6c", 0, 0, 0.2421], ["Br", "18h", 0.1653, 0.8347, 0.5747]], "relaxed_in": "r²SCAN+rVV10", "starting_structure": "a calculated one from the Alexandria database"}, "ground_state": {"method": "r²SCAN+rVV10", "program": "dft", "energy_above_hull_meV_per_atom": 43, "magnetic_order": "none"}, "notes_on_the_results": {"notes": ["Without the coupling, the valence edge at the zone-boundary point k = (0.5, 0, 0.5) has three levels within 97 meV. With it, the second pair of levels there lies 64 meV lower than the first, and the third 88 meV lower. The closest fit to one threefold level has a split-off energy of under 1 meV. That doesn't count as a value, since the fit misses one of the levels by 6.1 meV.", "Without the coupling, the conduction edge isn't a threefold level that lies clear of the other bands, so it gets no split-off energy."]}, "run_times": {"this_property": ["r²SCAN single point, 2 runs (16 atoms): 8 s (16 k-points) and 20 s (4×4×4 k-mesh) on 4 vCPUs (Intel Xeon).", "r²SCAN single point with band energies (16 atoms, 16 k-points, bands at 26 k-points): 10 s on 16 vCPUs (Intel Xeon).", "r²SCAN single point with band energies (16 atoms, 16 k-points, bands at 15 k-points): 28 s on 4 vCPUs (Intel Xeon).", "r²SCAN+SOC single point with band energies (16 atoms, 16 k-points, with a search for the band edges over many further k-points): 26 s on 16 vCPUs (Intel Xeon).", "Together these used 13 vCPU-minutes."]}}